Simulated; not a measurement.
{"formula": "CrPt3", "space_group": "Pm-3m", "property": "relaxed structure and ground state", "method": {"name": "AM05", "program": "VASP 6.6.1", "in_general": "The crystal is relaxed with density functional theory in VASP, a plane-wave PAW code, using AM05, a GGA functional, with spin. DFT starts from a learned potential's guess (PET-MAD or PET-OMat) where that lies near the starting structure, and from the starting structure too where the guess goes far. A few collinear magnetic orders are tried wherever a moment survives, and the relaxation keeps the starting symmetry unless such an order lowers it. All this is at 0 K, for perfectly ordered crystals, without zero-point energy, spin–orbit coupling, a Hubbard U or long-range dispersion forces. VASP gives the energies, forces and stresses, and our own optimiser moves the atoms and the cell, with the stress corrected for the finite cutoff."}, "structure": {"cell": {"a": 3.854}, "sites": [["Cr", "1a", 0, 0, 0], ["Pt", "3c", 0, 0.5, 0.5]], "relaxed_in": "AM05", "starting_structure": "a measured one from the Crystallography Open Database", "before_relaxation": {"space_group": "Pm-3m", "cell": {"a": 3.873}, "sites": [["Cr", "1a", 0, 0, 0], ["Pt", "3c", 0, 0.5, 0.5]]}}, "values": {"volume_Å3_per_atom": 14.31, "density_g_per_cm3": 18.49, "formation_energy_eV_per_atom": -0.225, "band_gap_eV": 0.0, "magnetic_order": "ferromagnetic", "net_spin_moment_μB_per_formula_unit": 2.64, "largest_atomic_spin_moment_μB": 2.59}, "measured": ["Measured at an unlisted temperature: a = 3.873 Å (Bronger and Klemm, Zeitschrift für anorganische und allgemeine Chemie 319, 58, 1962; COD 1524103). The relaxed volume is 1.5% smaller."], "notes_on_the_results": {"notes": ["Relaxed CrPt₃: space group Pm-3m, 4 atoms in the primitive cell, 14.31 Å³ per atom, 18.49 g/cm³", "Neighbours: Cr has 12 Pt at 2.72 Å [cuboctahedron]. Pt has 4 Cr at 2.72 Å and 8 Pt at 2.72 Å [cuboctahedron]. The shortest Cr–Cr distance is 3.85 Å.", "Formation energy: −0.225 eV per atom, from bcc Cr (space group Im-3m) and fcc Pt (space group Fm-3m).", "Magnetism: ferromagnetic, with a net moment of 2.64 μB per formula unit (μ₀M = 0.538 T). The moments within atomic spheres, whose radii are about 0.4 of each atom's shortest bond and so grow with it, are Cr 2.59 μB.", "This is the lowest state found from six collinear starts. On the structure relaxed from parallel spins, rougher runs with fewer k-points give the states these energies in meV per Cr, by the share of Cr–Cr pairs that are opposed: parallel, 0; 1/6 at 3.85 Å, +49; all at 3.85 Å, +82; 1/3 at 3.85 Å, +159. With each relaxed and with the full k-points, the best other state of short period lies 61 meV per Cr higher. An order that turns over less often, as with two layers up and two down, or unevenly, as with one spin in four, lies closer to parallel spins, at +36 meV per Cr with the full k-points, but isn't counted as the best other state. The list leaves out further states, from +184 up.", "Band gap (AM05): none, so it is a metal. The density of states at the Fermi level, averaged over about 0.1 eV, is 1.23 per eV per atom. Its spin polarisation is 57%, in favour of the majority spin."]}, "run_times": {"this_calculation": ["VASP, AM05 single point, 9 runs: from 12 s (4 atoms, 500 k-points, light settings) to 78 s (8 atoms, 432 k-points, spin-polarised) on 16 vCPUs, summing to 5.9 min.", "VASP, AM05 single point, 2 runs (16 atoms, spin-polarised): 1.9 min (128 k-points, light settings) and 5.2 min (200 k-points) on 32 vCPUs (AMD EPYC).", "The learned potential PET-OMat, finite-difference Hessian to precondition DFT's relaxation, 4 runs: from 7 s (4 atoms) to 9 s (8 atoms) on 4 vCPUs (Intel Xeon), summing to 32 s.", "VASP, AM05 relaxation, 3 runs (spin-polarised, 3 steps): from 60 s (4 atoms, 500 k-points) to 3.1 min (8 atoms, 432 k-points) on 16 vCPUs, summing to 5.7 min.", "VASP, AM05 relaxation (16 atoms, 98 k-points, spin-polarised, 3 steps): 13 min on 32 vCPUs (AMD EPYC).", "VASP, AM05 single point with band energies (4 atoms, 2,048 k-points, bands at 85 k-points, spin-polarised): 63 s on 16 vCPUs (AMD EPYC).", "Together these used 14 vCPU-hours."]}}